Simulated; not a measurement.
{"formula": "BaGe", "space_group": "Cmcm", "property": "surface energy and work function", "of": {"face": "(0 0 1)", "termination": "BaGe, with BaGe at 2.16 Å beneath it as cut"}, "method": {"name": "r²SCAN on a slab", "program": "dft", "known_error": "In our r²SCAN tests, work functions were 0.2 eV too low on average and up to 0.7 (37 faces of 16 crystals), and five elements' mean surface energies within 21% of measurement; compounds' are untested."}, "notes": ["Those differ slightly, which adds to the error of any difference between the runs, and can by itself fail a check.", "The surface stress is rough: in our test on one face of a metal, it went from 0.8 to 1.9 N/m with the mesh and the thickness.", "The cut breaks 16.3 Ba–Ba (3.94 to 4.32 Å), 13.1 Ba–Ge (3.45 Å) and 3.3 Ge–Ge (2.65 Å) bonds per nm², for the two new faces together.", "The slab is bare and stoichiometric. A learned potential (PET-OMat) chose its cut and starting positions, from which r²SCAN relaxed it. A reconstruction may have been missed, and no other thickness was tried."], "values": {"surface_energy_J_per_m2": 0.49, "work_function_eV": 2.43, "tensile_surface_stress_averaged_over_directions_N_per_m": 0.9, "outer_atoms_move_out_from_slab_middle_A": {"Ba": 0.27, "Ge": -0.14}}, "structure": {"cell": {"a": 5.08, "b": 12.061, "c": 4.322}, "sites": [["Ba", "4c", 0, 0.1365, 0.25], ["Ge", "4c", 0, 0.4361, 0.25]], "relaxed_in": "r²SCAN", "starting_structure": "a measured one from the Crystallography Open Database", "slab": {"atoms": 16, "thickness_A": 17.3, "surface_cell": {"a": 5.08, "b": 6.54, "gamma": 67.2}}}, "ground_state": {"method": "r²SCAN", "program": "dft", "energy_above_hull_meV_per_atom": 0, "magnetic_order": "none"}, "notes_on_the_results": {"notes": ["Another cut of this face gives 0.55 J/m²."]}, "run_times": {"this_property": ["The learned potential PET-OMat, first guess at the structure, which DFT may not use (4 atoms): 10 s on 4 vCPUs (Intel Xeon).", "The learned potential PET-OMat, screening and relaxations of candidate slabs, 3 runs (at most 112 atoms): from 21 s (1 face) to 41 s (12 faces) on 16 vCPUs, summing to 86 s.", "r²SCAN relaxation in a fixed cell (12 atoms, 72 k-points, cell with vacuum, 4 steps): 35 s on 4 vCPUs (AMD EPYC).", "r²SCAN relaxation in a fixed cell, 3 runs (cell with vacuum): from 22 s (12 atoms, 54 k-points, 5 steps) to 3.0 min (32 atoms, 24 k-points, 4 steps) on 16 vCPUs, summing to 3.9 min.", "r²SCAN single point (12 atoms, 143 k-points, cell with vacuum): 85 s on 4 vCPUs (Intel Xeon Platinum 8488C).", "r²SCAN single point (12 atoms, 117 k-points, cell with vacuum): 23 s on 16 vCPUs (AMD EPYC).", "r²SCAN single point, 3 runs (4 atoms): from 18 s (1,573 k-points) to 30 s (1,638 k-points) on 4 vCPUs, summing to 72 s.", "r²SCAN single point, 3 runs: from 18 s (8 atoms, 810 k-points) to 93 s (32 atoms, 54 k-points, cell with vacuum) on 16 vCPUs, summing to 2.9 min.", "r²SCAN single point with band energies (32 atoms, 54 k-points, bands at 17 k-points, cell with vacuum): 2.1 min on 16 vCPUs (AMD EPYC).", "Together these used 3.1 vCPU-hours.", "These runs were for 4 cuts of its faces together."]}}